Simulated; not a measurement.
{"step": "Ir(acac)3* → Ir(CH3C(O)CC(CH3)O)(acac)2* + H*", "covered_by": "Si*, 12 in the cell, or 7.4 a nm²", "abbreviations": {"acac": "acetylacetonate, C5H7O2"}, "face": "Ir(111)", "about": "Part of a network of reactions for the thermal atomic layer deposition of Ir on itself. The slab was cut from the crystal at rev-vdW-DF2's lattice (a = 3.859 Å), and is 11.1 Å thick, with its lowest 67% of atoms held. In rev-vdW-DF2's tests of this slab with Cl, CO and an adatom, a finer k-mesh than the energies' moved an energy of adsorption by up to 0.02 eV (1.0%), a wider cell (where the site was the same) by 0.05 eV (2.3%), and more held layers by 0.06 eV (2.9%), where the percentages are of those energies' mean size.", "method": "Plane-wave PAW DFT in our DFT code. rev-vdW-DF2 made the structures and vibrations, from starts that learned potentials proposed, and r²SCAN+rVV10, optB88-vdW and RPBE are single points on those structures. optB88-vdW is close kin to rev-vdW-DF2, so their agreement shows little. RPBE has no dispersion, so it binds large fragments too weakly, to the slab and to each other. A star marks what is adsorbed. Energies are electronic, with no zero-point energy unless they say so. PET-MAD ran with D3 dispersion. The slab is Ir150, with its lowest 100 atoms held, in a cell of 1.61 nm² by 35 Å, with a dipole correction. Its k-mesh is 2×2 shifted for structures and 3×3 shifted for energies, which are extrapolated from a Gaussian smearing of 0.2 eV. Each energy had a search for lower electronic states. rev-vdW-DF2's also tested for a magnet, and the other methods have spin only where it found one. In a bond or a structure the slab's atoms are marked (s) and the layer's (l), and z is from the slab's highest atom under the layer alone. Atoms count as bonded within 1.22 times the sum of their covalent radii plus 0.1 Å, and hollows of different stacking aren't told apart. Wavenumbers are with the slab held still, so by the reduced mass the stretch of a bond to one of its atoms is too low, by up to about half where that atom is much the lighter. The layer is held still too, so the stretch of a heavy atom's bond to one of its light atoms can be several times too low. The layer serves as the surface. Its atoms stay near their places in the lowest arrangement found in which all touch the slab, and none of the slab's moves by over about 1.8 Å. Each energy is taken against that layer alone. Whatever the equation names is added to the whole layer. Whether such a layer would form, or last at a process's temperature, isn't tested here. Each reactant and product is at its lowest found, in a cell of its own with the whole layer. But Ir(acac)3* was sought by landing the free molecule, so a lower form may lie behind a barrier. A path may pass through such a form, and the values still count from the given one.", "the_layer_alone_in_rev-vdW-DF2": {"copies_by_their_bonds": {"Si to 3 Ir": 12}, "contacts_of_bonding_length_between_copies": {"Si–Si": 10}}, "search": "The learned potential PET-MAD began 18 scans and 40 guesses with the bonds half made, and refined the lowest. DFT tried 3 of its lowest paths, and a lower one may exist. Moves between sites are taken to be faster than the step.", "known_errors": ["Against 15 barriers of small molecules on Ru, Rh, Ir and NiAl, derived from measurements (three are those of functionals that match molecular beams, one of them RPBE), the mean absolute error was 0.41 eV (46% of the mean size) in rev-vdW-DF2, 0.50 (55%) in r²SCAN+rVV10, 0.35 (39%) in optB88-vdW and 0.16 (18%) in RPBE. On average rev-vdW-DF2 put the 7 from the gas 0.56 eV (77%) too low, the 5 splittings on the surface 0.29 eV (31%) too low and the 3 recombinations 0.28 eV (22%) too high. In rev-vdW-DF2, 29 differences between them of over 0.2 eV (0.87 on average) were 58% off, and 86% had the right sign. So rev-vdW-DF2 missed our pass mark (0.2 eV and 25%, with differences under 50% off and 85% right in sign). RPBE met it. Trends between faces are barely tested. No measured case had a halogen, a precursor or a large ligand, or was on Mo or a silicide.", "In all 26 whole reactions that were checked against tabulated enthalpies (of metal halides, carbonyls and RuO₄), all four methods put the way from the gaseous precursor to the film too far uphill, by a mean 1.6 to 1.9 eV a molecule (47% to 57% of the mean size). Their spread doesn't show this error, and how it's shared among the steps is unknown.", "That check is of clean faces. Among spectators only two values were checked, water's binding among O on Ru and CO's barrier to burning among O on Rh (with 0.44 of a layer, against the measured 0.5), and the mean absolute error was 0.18 eV (20% of the mean size) in rev-vdW-DF2, 0.33 (37%) in r²SCAN+rVV10, 0.18 (21%) in optB88-vdW and 0.27 (30%) in RPBE. These are too few for a pass.", "A lower arrangement may exist. A fragment that is no step's reactant has seldom had such a start.", "Of 161 random states and tops on covered faces, a search twice as long from another seed found one lower by over 0.1 eV for 29 (18%), by 1.12 eV at most, and only a higher one for 25. It found one for 1 of the 2 that had none.", "In 14 random cases with no spin in the narrower cells, VASP's r²SCAN+rVV10 gave the saddles' heights over their two ends within 0.008 eV of this program's on average (1.0% of their mean size), and 0.04 eV at worst."], "outcome": "The top is a saddle that was converged on DFT's forces, with a negative curvature along its mode. DFT relaxations from its two sides gave the structures before and after it. Those could stop at 0.05 eV/Å, so either may be a shelf and no true minimum.", "top_above_the_reactants_eV": {"covered": {"rev-vdW-DF2": 0.85, "r²SCAN+rVV10": 0.88, "optB88-vdW": 0.89, "RPBE": 0.86, "range": "0.04 eV, 5% of their mean size (0.04 eV without RPBE)"}, "clean": {"rev-vdW-DF2": 0.5, "r²SCAN+rVV10": 0.5, "optB88-vdW": 0.57, "RPBE": 0.55}}, "top_above_the_free_molecule_eV": {"covered": {"rev-vdW-DF2": -1.29, "r²SCAN+rVV10": -1.87, "optB88-vdW": -1.41, "RPBE": 0.74, "range": "2.61 eV, 197% of their mean size (0.58 eV without RPBE)", "signs": "differ, but only by RPBE's"}, "clean": {"rev-vdW-DF2": -1.72, "r²SCAN+rVV10": -2.56, "optB88-vdW": -1.65, "RPBE": 2.08}}, "rise_of_the_top_from_the_clean_face_eV": {"rev-vdW-DF2": 0.44, "r²SCAN+rVV10": 0.69, "optB88-vdW": 0.24, "RPBE": -1.33, "range": "2.02 eV, 299% of their mean size (0.45 eV without RPBE)", "signs": "differ, but only by RPBE's"}, "rates": {"about": "By transition-state theory, at kT/h over the highest in free energy of the top and the two sides, with no tunnelling, diffusion or count of equivalent paths. Where two fragments meet, a constant is per site, and is to be multiplied by both coverages. The adsorbate's atoms vibrate harmonically on a rigid slab, with imaginary modes and those under 50 cm⁻¹ raised to that, which understates the entropy of what is loosely bound. They leave out the layer's own vibrations and the entropy of its arrangements. The products apart have no energy here, so no rise to them is counted.", "°C": [200, 300, 400], "forward": {"rev-vdW-DF2_zero_point_change_to_the_top_eV": -0.18, "rev-vdW-DF2_prefactor_over_the_top_at_300_°C_per_s": "1.4e+13", "log10_rate_constant_per_s": {"rev-vdW-DF2": [5.9, 7.2, 8.2], "r²SCAN+rVV10": [5.6, 7.0, 7.9], "optB88-vdW": [5.5, 6.9, 7.9], "RPBE": [5.8, 7.1, 8.1], "range": [0.4, 0.3, 0.3], "range_without_RPBE": [0.4, 0.3, 0.3]}}, "from_the_gas": {"about": "Of an ideal gas that is trapped at every collision, and then either leaves or takes this step, on 15 sites a nm².", "collisions_per_site_and_s_at_10_Pa": [3600.0, 3300.0, 3100.0], "log10_chance_per_collision": {"rev-vdW-DF2": [0.0, 0.0, 0.0], "r²SCAN+rVV10": [0.0, 0.0, 0.0], "optB88-vdW": [0.0, 0.0, 0.0], "RPBE": [-13.8, -12.6, -11.7], "range": [13.8, 12.6, 11.7], "range_without_RPBE": [0.0, 0.0, 0.0]}}}, "in_rev-vdW-DF2": {"apart": {"Ir(acac)3*": "C to 1 Si; O to 1 Si"}, "along_the_path": {"before": {"eV_against_the_top_on_the_structures_mesh": -0.69, "parting_C22–H23_Å": 1.12, "bonded": "C to 1 Si; O to 1 Si"}, "top": {"eV_against_the_top_on_the_structures_mesh": 0.0, "parting_C22–H23_Å": 1.66, "bonded": "C to 1 Si; H to 1 Si; O to 1 Si"}, "after": {"eV_against_the_top_on_the_structures_mesh": -0.65, "parting_C22–H23_Å": 3.15, "bonded": "C to 1 Si; H to 1 Si; O to 1 Si"}}, "at_the_top": {"bonds_to_the_slab_Å": {"C22–Si(l)": [1.86], "H23–Si(l)": [1.7], "O29–Si(l)": [1.62]}, "own_bonds_Å": {"C2–C6": 1.51, "Ir1–O7": 2.02, "C6–O7": 1.29, "C6–C8": 1.4, "C8–C10": 1.41, "C10–C11": 1.51, "Ir1–O15": 2.12, "C10–O15": 1.27, "C16–C20": 1.49, "Ir1–O21": 2.02, "C20–O21": 1.29, "C20–C22": 1.42, "Ir1–C24": 2.04, "C22–C24": 1.54, "C24–C25": 1.52, "C24–O29": 1.5, "C30–C34": 1.5, "Ir1–O35": 2.0, "C34–O35": 1.28, "C34–C36": 1.41, "C36–C38": 1.41, "C38–C39": 1.5, "Ir1–O43": 2.0, "C38–O43": 1.29}, "bader_charge_e": -1.77, "bader_charges_e": {"Ir1": 1.44, "C2": 0.03, "C6": 0.72, "O7": -1.06, "C8": -0.06, "C10": 0.78, "C11": 0.02, "O15": -1.09, "C16": 0.0, "C20": 0.74, "O21": -1.02, "C22": -0.79, "C24": 0.29, "C25": 0.03, "O29": -1.33, "C30": 0.01, "C34": 0.73, "O35": -1.05, "C36": -0.06, "C38": 0.73, "C39": 0.02, "O43": -1.05}, "work_function_eV": {"the_layer_alone": 5.2, "with_it": 4.49}, "wavenumbers_cm-1": "1055i 23 26 37 51 54 57 61 71 74 82 83 90 97 97 112 130 145 169 183 184 194 216 221 226 238 251 258 262 265 279 290 299 315 321 376 394 427 433 443 450 465 504 530 540 584 608 629 632 645 649 654 677 686 691 768 771 778 848 892 917 920 938 942 986 993 996 1003 1004 1007 1011 1012 1014 1016 1017 1018 1063 1109 1160 1190 1195 1251 1257 1323 1339 1341 1346 1348 1349 1351 1375 1389 1398 1407 1410 1411 1418 1421 1423 1423 1425 1428 1438 1445 1453 1498 1504 1507 1543 2909 2916 2930 2933 2955 2959 2976 2990 2993 3003 3010 3013 3031 3038 3039 3047 3049 3053 3101 3108", "structure_Å": "Ir1 0.00 0.00 5.92; C2 2.82 -1.93 8.51; H3 2.66 -2.97 8.19; H4 2.99 -1.91 9.59; H5 3.72 -1.57 7.98; C6 1.63 -1.10 8.10; O7 1.43 -1.09 6.82; C8 0.88 -0.44 9.08; H9 1.22 -0.57 10.10; C10 -0.28 0.34 8.89; C11 -0.98 0.92 10.10; H12 -0.45 0.70 11.04; H13 -2.00 0.50 10.16; H14 -1.08 2.01 9.98; O15 -0.83 0.61 7.78; C16 -2.29 -3.07 4.19; H17 -2.59 -3.58 5.12; H18 -3.19 -2.60 3.75; H19 -1.93 -3.81 3.46; C20 -1.27 -2.03 4.48; O21 -1.22 -1.59 5.69; C22 -0.35 -1.54 3.52; H23 0.33 -3.00 3.11; C24 0.71 -0.57 4.09; C25 2.11 -1.16 4.09; H26 2.42 -1.39 3.05; H27 2.82 -0.45 4.51; H28 2.14 -2.09 4.68; O29 0.81 0.68 3.28; C30 -2.83 2.91 4.67; H31 -3.52 2.77 5.52; H32 -3.28 2.38 3.81; H33 -2.76 3.98 4.44; C34 -1.50 2.31 5.02; O35 -1.51 1.02 5.10; C36 -0.38 3.13 5.22; H37 -0.52 4.19 5.03; C38 0.90 2.74 5.65; C39 2.02 3.74 5.64; H40 2.66 3.61 6.53; H41 1.66 4.77 5.60; H42 2.65 3.56 4.75; O43 1.24 1.56 6.05; Si(l) -0.73 -1.48 1.70; Si(l) 0.77 -3.94 1.77; Si(l) 0.96 0.84 1.67"}}, "notes": ["Ir(acac)3* is taken as it lands from the gas, with no full bond from its Ir to the slab. A form with one may be much lower, and may be the one in which it lands on another face."], "run_times": ["a search for a fragment's layers with the learned potential PET-MAD (179 atoms): 1,794 s on 16 vCPUs (AMD EPYC).", "anneals by molecular dynamics, and relaxations with a learned potential, and not DFT (162 atoms): 103 s on one shared H100.", "relaxations with a learned potential, and not DFT (162 atoms): 1 s on one shared H100.", "rev-vdW-DF2 relaxation of a slab in our DFT code, 4 runs (162 atoms): 174 to 242 s each on 16 vCPUs (AMD EPYC, Intel Xeon).", "a run of our DFT code that needed more memory, 2 runs (162 atoms): 248 to 426 s each on 16 vCPUs (Intel Xeon).", "rev-vdW-DF2 single point on a slab in our DFT code, with a search for lower electronic states, 3 runs (162 to 205 atoms): 788 to 1,581 s each on 32 vCPUs (AMD EPYC, Intel Xeon).", "a search for a fragment's poses with the learned potential PET-MAD (205 atoms): 4,719 s on 16 vCPUs (AMD EPYC).", "a search for a step's saddles with the learned potential PET-MAD (205 atoms): 1,869 s on 16 vCPUs (AMD EPYC).", "rev-vdW-DF2 search for a saddle and its ends in our DFT code, with the learned potential PET-MAD choosing the steps (205 atoms): 6,226 s on 16 vCPUs (AMD EPYC).", "r²SCAN+rVV10 single point on a slab in our DFT code, with a search for lower electronic states (162 atoms): 722 s on 16 vCPUs (AMD EPYC).", "optB88-vdW single point on a slab in our DFT code, with a search for lower electronic states (162 atoms): 881 s on 16 vCPUs (Intel Xeon).", "RPBE single point on a slab in our DFT code, with a search for lower electronic states (162 atoms): 811 s on 16 vCPUs (Intel Xeon).", "rev-vdW-DF2 single point on a slab in our DFT code, with a search for lower electronic states (162 atoms): 119 s on 16 vCPUs (AMD EPYC).", "r²SCAN+rVV10 single point on a slab in our DFT code, with a search for lower electronic states (205 atoms): 1,345 s on 32 vCPUs (Intel Xeon).", "optB88-vdW single point on a slab in our DFT code, with a search for lower electronic states (205 atoms): 274 s on 32 vCPUs (Intel Xeon).", "RPBE single point on a slab in our DFT code, with a search for lower electronic states (205 atoms): 168 s on 32 vCPUs (AMD EPYC).", "rev-vdW-DF2 force constants of an adsorbate by finite differences in our DFT code, 8 runs (205 atoms): 2,006 to 5,355 s each on 16 vCPUs (AMD EPYC, Intel Xeon)."]}